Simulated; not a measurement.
{"formula": "SrCaTeSe", "space_group": "R3m", "property": "point defect", "of": {"defect": "N on Te's site"}, "method": {"name": "HSE06 supercell at one k-point, with the atoms held where r²SCAN+rVV10 left them after a search in PBEsol, and corrected for its size", "program": "VASP 6.6.1, with our DFT code for the band gap and the permittivities, and pydefect 0.10.1 for the correction", "known_error": "Only two deep acceptors' levels were checked, which were 0.06 and 0.13 eV deeper than measured; it binds localised holes less deeply than our study in r²SCAN, by up to 2 eV in the widest gaps."}, "notes": ["Charges from +1 to −1 were calculated, in a supercell of 48 atoms whose images lie 11.8 Å apart. There, at one mean-value k-point, away from Γ, VASP relaxed eight defect structures with PBEsol, and then, with r²SCAN+rVV10, the best at each charge that the defect held. A relaxation stops, often at its first step in the second functional, once it is predicted to gain under 4 meV more in the first or 8 meV in the second, and that gain is counted. One that runs out of steps may have up to 50 meV left. The size correction (after Kumagai and Oba) uses a static permittivity of 10.8 to 10.9 by axis.", "Only the nearest neighbours are listed, so longer bonds may be left out.", "The remaining notes are on the crystal's structure and ground state.", "The gap in r²SCAN+rVV10 is typically 20 to 30% too narrow, by our tests.", "With spin–orbit coupling a gap in r²SCAN+rVV10 is usually too narrow, so it needn't be nearer the real one than the gap without."], "caution": "Some of these results are doubtful; see the notes after them.", "values": {"host_band_gap_eV": 2.41, "stable_charges": [0, -1], "further_charges_may_be_stable": true, "transition_levels": [{"charges": "0/-1", "above_valence_band_eV": 0.55, "below_conduction_band_eV": 1.86}]}, "structure": {"cell": {"a": 4.442, "c": 21.86}, "sites": [["Sr", "3a", 0, 0, 0], ["Ca", "3a", 0, 0, 0.4895], ["Te", "3a", 0, 0, 0.2401], ["Se", "3a", 0, 0, 0.7486]], "relaxed_in": "r²SCAN+rVV10", "starting_structure": "a calculated one from the Alexandria database"}, "ground_state": {"method": "r²SCAN+rVV10", "program": "our DFT code", "energy_above_hull_meV_per_atom": 42, "magnetic_order": "none"}, "notes_on_the_results": {"notes": ["VASP then ran HSE06 on two of the defect's structures and on the perfect cell, with the atoms held. Those are the states that were stable in r²SCAN or might become so, and the hybrid hasn't tested any other charge. The valence-band top is the perfect cell's highest level, moved by r²SCAN's step from its k-point to the true top, and the gap of 2.4 eV is HSE06's by our DFT code. These values leave out spin–orbit coupling, which narrows the ground state's gap by 0.24 eV.", "As the Fermi level rises through the gap, the defect's charge goes from 0 to −1. (0/−1) lies 0.55 eV above the valence-band top and 1.86 eV below the conduction-band bottom. No positive state was found to be stable in the gap (but no starting structure put a second hole into the first one's distortion).", "Counting from the valence-band top, the study from r²SCAN+rVV10's energies, in the same gap, has (0/−1) at 0.66 eV. That study's energy at a charge of 0 isn't plain r²SCAN's, whose self-interaction tends to spread a carrier. The trapped hole's energy is taken from its orbital, as calculated in the same structure without that carrier.", "At a charge of −1, it has 3 Ca at 2.42 Å and 3 Sr at 2.99 to 3.04 Å, where Te had 3 Ca at 3.15 Å and 3 Sr at 3.28 Å. At a charge of 0, with one unpaired electron and 89% of the atoms' spin on one N, it has 3 Ca at 2.41 to 2.55 Å and 3 Sr at 3.35 Å, where Te had 3 Ca at 3.15 Å and 3 Sr at 3.28 Å, and lies 0.3 Å off the site.", "With self-interaction taken out, the study in r²SCAN traps a hole 0.66 eV from the valence-band top, at a charge of 0. Methods can differ by half an eV or more on such a carrier, even on one structure.", "HSE06 often makes so wide a gap too narrow, by a few tenths of an eV or, in the widest, by over 2 eV, so levels may lie further from one edge or both than is given, and one just inside the true gap may be missed."]}, "run_times": {"this_property": ["Our DFT code, r²SCAN single point, 2 runs (4 atoms): 6 s (108 k-points) and 10 s (338 k-points) on 4 vCPUs (AMD EPYC).", "Our DFT code, r²SCAN single point with band energies, 2 runs (4 atoms, 108 k-points): 8 s (bands at 8 k-points) and 13 s (bands at 69 k-points) on 4 vCPUs (AMD EPYC).", "Our DFT code, HSE06 single point (4 atoms, 108 k-points): 14 s on 16 vCPUs (AMD EPYC).", "Our DFT code, r²SCAN single point with band energies (4 atoms, 196 k-points, bands at 4 k-points): 7 s on 4 vCPUs (AMD EPYC).", "Our DFT code, r²SCAN DFPT Γ-point phonons, permittivity and Born charges with their ground state (4 atoms, 108 k-points, further k-points of its own for the field's response): 47 s on 4 vCPUs (AMD EPYC).", "pydefect, finite-size charge corrections, 14 runs: 1 to 3 s each on 4 vCPUs (AMD EPYC), summing to 27 s.", "Its runs, timed or not, include those on the perfect crystal, and the semilocal search for the defect's structures."]}}